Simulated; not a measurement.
{"material": "AlN with Ga on 16.7% of the cation sites and Lu on 16.7% of the cation sites, stress-free", "series": ["AlN with 8 Ga on cation sites and 8 X on cation sites, in a cell of 48 formula units, stress-free: the element X changes", "AlN with n Ga on cation sites and n Lu on cation sites, in a cell of 48 formula units, stress-free: the number n changes"], "method": "Plane-wave PAW DFT in our DFT code, with static nuclei, in a neutral periodic cell of 48 formula units, Al32Ga8Lu8N48. Structures were searched with the learned potential PET-MAD, which also proposed the steps, and relaxed on r²SCAN+rVV10's forces at the k-point (¼, ¼, ¼). Values in r²SCAN, PBEsol and LDA are each relaxed again in that functional, on its own lattice, and HSE06's are single points on the r²SCAN+rVV10 structures. Energies, gaps and charges are taken on four k-points that include Γ, after a search for lower electronic states, which also tries spin in the main method, and in the others if the gap is narrow. A gap is between the last filled and the first empty level there, a defect's included. The smooth cutoff is centred at 570 eV, or 510 eV in HSE06. The cell's size and c/a are free, and it keeps its hexagonal shape. The cations are in one fixed quasi-random arrangement. Coordinations are Hoppe's effective ones, with their weighted bond lengths. The dopants' and vacancies' sites aren't searched again in the reversed state, so it can differ in energy. Uniform reversal is a climbing elastic band on which the columns of atoms along c are held in step. The atoms are otherwise free. A barrier is its top over the starting state. That top wasn't tested for a second unstable direction, so a lower way may lie beside it. The polarisation is half the charge that a reversal moves along c, by Berry phases. Those phases, and the images' and the reversed state's energies, are at (¼, ¼, ¼). The steepest slope is the field along c at which the band's own path would run downhill throughout. Nothing is relaxed in a field, so it only estimates the intrinsic coercive field. Real films switch by nuclei and moving walls, at lower fields. The free path holds no atoms, and its barrier depends on the cell's size. It was searched with PET-MAD, on which its way between the saddles rests. The other methods have only the saddle that is highest in the main one.", "known_errors": ["The checks against measurements give mean differences, for r²SCAN+rVV10 unless another method is named. Our marks were set beforehand. A value's is in brackets, and changes between compositions or stresses have to be within 50% of their size, with 80% going the right way.", "The polarisation, against the remanent one of AlScN, AlBN, AlYN, AlGdN, GaScN and ZnMgO films: 7% off on 15 values (mark 10%); the changes are 37% off; 6 of 6 go the right way. This met our marks.", "The steepest slope of a uniform reversal's energy against its polarisation, in stress-free cells, against alloy films' coercive fields: 4.0 times as large on 9 values (mark 50%). This missed our marks. In clamped AlScN it's 6 times. Films switch by nuclei and moving walls.", "That slope's relative changes, against those of coercive fields: the changes are 39% off; 12 of 14 go the right way. This met our marks.", "Barriers have no measured values. Other dopants weren't checked, nor the effects of vacancies.", "VASP's r²SCAN+rVV10 differs by 1% on 6 barriers (of 228 meV per formula unit on average).", "In undoped crystals, on 24 barriers (of 409 meV per formula unit on average), the differences from the RPA are 3% for r²SCAN+rVV10, 4% for r²SCAN, 8% for PBEsol, 4% for LDA and 2% for HSE06.", "The free path is searched twice, the second time harder, and the lower sound one is kept. ", "Our DFT code warns that the Berry phases' mesh is coarse, but 2×2×4 k-points changed 7 polarisations by 0.2% at most.", "Another quasi-random arrangement of the dopants changed 12 uniform barriers by 4% on average, and 19 meV per formula unit at most."], "starting_state": {"r²SCAN+rVV10": {"a_A": 3.218, "c_A": 5.09, "c_over_a": 1.582, "mean_u": 0.3849, "least_and_most_buckling_of_a_column_A": [0.31, 0.68], "volume_per_cation_site_A3": 22.82, "by_element": {"Al": {"coordination": 4.0, "bond_A": 1.905, "bader_charge_e": 2.49}, "Ga": {"coordination": 4.0, "bond_A": 1.96, "bader_charge_e": 1.63}, "Lu": {"coordination": 4.0, "bond_A": 2.145, "bader_charge_e": 1.93}, "N": {"coordination": 3.8, "bond_A": 1.933, "bader_charge_e": -2.26}}}, "gap_eV": {"r²SCAN+rVV10": 3.61, "HSE06": 4.41}}, "uniform_reversal": {"by the layered hexagonal structure": {"motion": "Each buckled layer flattens, and buckles the other way.", "barrier_meV_per_formula_unit": {"r²SCAN+rVV10": 237.1, "r²SCAN": 247.3, "PBEsol": 200.7, "LDA": 200.7, "HSE06": 239.3}, "polarisation_uC_per_cm2": {"r²SCAN+rVV10": 122.8, "r²SCAN": 122.6, "PBEsol": 122.2, "LDA": 124.1}, "steepest_slope_as_a_field_there_and_back_MV_per_cm": {"r²SCAN+rVV10": [27.5, 27.8], "r²SCAN": [28.6, 29.0], "PBEsol": [23.7, 23.9], "LDA": [24.1, 24.4]}, "reversed_state's_energy_meV_per_formula_unit": {"r²SCAN+rVV10": 0.5, "r²SCAN": 0.4, "PBEsol": 0.1, "LDA": 0.2}, "r²SCAN+rVV10": {"anions'_mean_travel_against_the_cations_A": 1.172, "effective_charge_of_an_anion_over_that_travel_e": -2.99, "images": {"charge_switched_uC_per_cm2": [0.0, 7.3, 17.2, 31.5, 52.5, 82.6, 123.9, 164.5, 194.1, 214.5, 228.4, 238.3, 245.6], "energy_meV_per_formula_unit": [0.0, 13.5, 50.0, 104.9, 168.6, 219.6, 237.1, 219.5, 167.8, 105.0, 51.1, 14.2, 0.5], "largest_force_left_eV_per_A": 0.03}}, "top": {"r²SCAN+rVV10": {"a_A": 3.392, "c_A": 4.368, "c_over_a": 1.288, "mean_u": 0.5009, "least_and_most_buckling_of_a_column_A": [-0.01, 0.0], "volume_per_cation_site_A3": 21.77, "by_element": {"Al": {"coordination": 4.3, "bond_A": 1.959, "bader_charge_e": 2.51}, "Ga": {"coordination": 4.3, "bond_A": 2.002, "bader_charge_e": 1.68}, "Lu": {"coordination": 4.8, "bond_A": 2.172, "bader_charge_e": 1.93}, "N": {"coordination": 4.3, "bond_A": 1.99, "bader_charge_e": -2.27}}}, "gap_eV": {"r²SCAN+rVV10": 2.62, "HSE06": 3.4}}}}, "lowest_free_path_found": {"search": "PET-MAD relaxed 10 paths, towards 1 reversed state. The one that was kept, by its r²SCAN+rVV10 top, began as the route by the layered hexagonal structure, taken by single columns. It has 20 high summits in PET-MAD, of which r²SCAN+rVV10 refined 1.", "barrier_meV_per_formula_unit": {"r²SCAN+rVV10": 74.8, "r²SCAN": 69.8, "PBEsol": 72.9, "LDA": 77.7, "HSE06": 67.5}, "r²SCAN+rVV10": {"barrier_eV_per_cell": 3.59, "barrier_over_the_lowest_uniform_one": 0.32, "columns_at_the_top": {"under a fifth of the way": 9, "on their way": 1, "over four fifths of the way": 14}}, "top": {"r²SCAN+rVV10": {"a_A": 3.218, "c_A": 5.203, "c_over_a": 1.617, "mean_u": 0.5205, "least_and_most_buckling_of_a_column_A": [-0.75, 0.7], "volume_per_cation_site_A3": 23.33, "by_element": {"Al": {"coordination": 3.9, "bond_A": 1.899, "bader_charge_e": 2.49}, "Ga": {"coordination": 3.9, "bond_A": 1.953, "bader_charge_e": 1.63}, "Lu": {"coordination": 4.0, "bond_A": 2.15, "bader_charge_e": 1.95}, "N": {"coordination": 3.7, "bond_A": 1.927, "bader_charge_e": -2.26}}}, "gap_eV": {"r²SCAN+rVV10": 3.23, "HSE06": 3.98}}}, "changes": {"from": "AlN, stress-free", "the barrier to uniform reversal by the layered hexagonal structure, in meV per formula unit": {"r²SCAN+rVV10": 10.9, "r²SCAN": 12.5, "PBEsol": 6.2, "LDA": 6.6, "HSE06": 15.7, "methods_agree_on_the_sign": "yes"}, "the barrier on the lowest free path found, in meV per formula unit": {"r²SCAN+rVV10": -20.2, "r²SCAN": -21.6, "PBEsol": -19.6, "LDA": -18.3, "HSE06": -24.5, "methods_agree_on_the_sign": "yes"}, "the polarisation that reverses by the layered hexagonal structure, in μC/cm²": {"r²SCAN+rVV10": -12.2, "r²SCAN": -12.1, "PBEsol": -11.6, "LDA": -11.9, "methods_agree_on_the_sign": "yes"}}, "r²SCAN+rVV10_structure_at_the_top_by_the_layered_hexagonal_structure": {"cell_A": [[10.177, 0.0, 0.0], [0.0, 11.752, 0.0], [0.0, 0.0, 8.736]], "fractional_positions": {"Al": "0.9949 0.0091 0.9690; 0.1626 0.2431 0.9696; 0.9968 0.1639 0.2238; 0.9952 0.0079 0.4739; 0.1590 0.2444 0.4733; 0.9972 0.1662 0.7187; 0.1637 0.4075 0.7202; 0.9999 0.6732 0.2288; 0.1624 0.9301 0.2219; 0.9958 0.4966 0.4791; 0.9911 0.6674 0.7141; 0.1625 0.9311 0.7203; 0.3297 0.1672 0.2268; 0.5022 0.4056 0.2227; 0.5068 0.2434 0.4703; 0.3396 0.4917 0.9653; 0.5047 0.7549 0.9567; 0.5000 0.9260 0.2254; 0.5067 0.7581 0.4822; 0.5011 0.9222 0.7162; 0.8324 0.2422 0.9619; 0.6707 0.1570 0.2301; 0.6693 0.9977 0.4729; 0.8319 0.2447 0.4804; 0.6715 0.1587 0.7114; 0.8294 0.4117 0.7171; 0.6642 0.5021 0.9584; 0.8382 0.9220 0.2295; 0.6681 0.4997 0.4827; 0.8333 0.7538 0.4780; 0.6692 0.6708 0.7174; 0.8343 0.9195 0.7138", "Ga": "0.1668 0.4078 0.2227; 0.3330 0.0030 0.9726; 0.3351 0.0071 0.4702; 0.3304 0.1661 0.7170; 0.5059 0.4122 0.7196; 0.3390 0.6668 0.7212; 0.6698 0.9947 0.9698; 0.8298 0.7586 0.9655", "Lu": "0.0009 0.4956 0.9670; 0.1648 0.7594 0.9659; 0.1642 0.7597 0.4746; 0.5038 0.2453 0.9691; 0.3392 0.6647 0.2162; 0.3355 0.4891 0.4771; 0.8296 0.4090 0.2265; 0.6712 0.6724 0.2210", "N": "0.9981 0.0052 0.2213; 0.1593 0.2428 0.2253; 0.9951 0.1671 0.4764; 0.1479 0.4037 0.4840; 0.9948 0.0042 0.7224; 0.1619 0.2437 0.7188; 0.9967 0.1706 0.9672; 0.1828 0.4022 0.9594; 0.0128 0.5098 0.2340; 0.1557 0.7647 0.2221; 0.9849 0.6589 0.4794; 0.1611 0.9415 0.4747; 0.9975 0.4981 0.7137; 0.1585 0.7595 0.7208; 0.9838 0.6732 0.9657; 0.1598 0.9395 0.9685; 0.3334 0.0029 0.2249; 0.5054 0.2411 0.2311; 0.3326 0.1753 0.4628; 0.5205 0.4035 0.4726; 0.3340 0.0003 0.7188; 0.5051 0.2411 0.7082; 0.3185 0.1635 0.9817; 0.5059 0.4263 0.9692; 0.3372 0.4774 0.2116; 0.5022 0.7719 0.2187; 0.3517 0.6727 0.4780; 0.5028 0.9202 0.4770; 0.3309 0.4931 0.7309; 0.5062 0.7577 0.7218; 0.3501 0.6592 0.9613; 0.5000 0.9183 0.9653; 0.6681 0.9968 0.2327; 0.8319 0.2299 0.2261; 0.6701 0.1608 0.4750; 0.8304 0.4123 0.4842; 0.6689 0.9969 0.7108; 0.8318 0.2462 0.7163; 0.6834 0.1540 0.9674; 0.8151 0.4042 0.9588; 0.6496 0.4941 0.2232; 0.8510 0.7635 0.2344; 0.6669 0.6689 0.4837; 0.8370 0.9200 0.4737; 0.6703 0.5040 0.7182; 0.8320 0.7560 0.7104; 0.6666 0.6690 0.9558; 0.8370 0.9206 0.9707"}}, "run_times": ["one route's r²SCAN+rVV10 relaxations and elastic bands in our DFT code, with starts and steps from PET-MAD (96 atoms): 745 s on 8 vCPUs (AMD EPYC 9755).", "a search for paths with PET-MAD, and its r²SCAN+rVV10 saddles in our DFT code, 2 runs (96 atoms): 2,311 to 5,660 s each on 16 vCPUs (Intel Xeon 6975P-C).", "r²SCAN+rVV10 single points in our DFT code, with a search for lower electronic states and Bader charges (96 atoms): 482 s on 8 vCPUs (AMD EPYC 9755).", "the phases, bands and saddle relaxed again in r²SCAN, in our DFT code, with steps from PET-MAD (96 atoms): 514 s on 8 vCPUs (AMD EPYC 9755).", "r²SCAN single points in our DFT code, with a search for lower electronic states (96 atoms): 123 s on 8 vCPUs (AMD EPYC 9755).", "the phases, bands and saddle relaxed again in PBEsol, in our DFT code, with steps from PET-MAD (96 atoms): 471 s on 8 vCPUs (Intel Xeon 6975P-C).", "PBEsol single points in our DFT code, with a search for lower electronic states (96 atoms): 76 s on 8 vCPUs (AMD EPYC 9755).", "the phases, bands and saddle relaxed again in LDA, in our DFT code, with steps from PET-MAD (96 atoms): 392 s on 8 vCPUs (AMD EPYC 9755).", "LDA single points in our DFT code, with a search for lower electronic states (96 atoms): 72 s on 8 vCPUs (AMD EPYC 9755).", "HSE06 single points in our DFT code, with a search for lower electronic states (96 atoms): 47 s on one H100.", "r²SCAN+rVV10 single points in our DFT code, with a search for lower electronic states and Berry phases (96 atoms): 259 s on 8 vCPUs (AMD EPYC 9755).", "r²SCAN single points in our DFT code, with a search for lower electronic states and Berry phases (96 atoms): 182 s on 8 vCPUs (AMD EPYC 9755).", "PBEsol single points in our DFT code, with a search for lower electronic states and Berry phases (96 atoms): 125 s on 8 vCPUs (AMD EPYC 9755).", "LDA single points in our DFT code, with a search for lower electronic states and Berry phases (96 atoms): 104 s on 8 vCPUs (AMD EPYC 9755)."]}